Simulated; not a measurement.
{"formula": "Zr2Au3Al4", "space_group": "Cmce", "property": "orbital make-up of the electronic states", "method": {"name": "r²SCAN, with Löwdin's projections of the states", "program": "our DFT code", "known_error": "In our tests on 61 crystals, our DFT code and VASP agreed within 0.05 eV on a centre and 1 point on a share nine times in ten, but another choice of orbitals often changes a share by 10 to 60% of itself, and typically moves a centre by 0.1 eV, or by 0.3 for an early metal's d and 0.7 for a metal's p."}, "notes": ["Our DFT code projects the states on free atoms' orbitals, made orthogonal by Löwdin's method, and our own script averages over energy, so counts and shares are approximate.", "A shell's centre is the mean energy of the middle 80% of its filled states, over all its element's atoms, and its marks are the means around their 10% and 90% points. Its count includes its share of the bonds, so a formally empty shell has one too.", "Energies are from the Fermi level, and states are counted down to −12 eV, or −17 for Zr 4d and Al 3p. A shell may have gaps between its marks, so its centre is a mean and needn't be a level. Weight in a distant band can pull a mark far out, and the centre too.", "Densities of states are of both spins, and are converged to about 5%, except beside narrow peaks and in dips. Those at the Fermi level are averaged over about 0.1 eV, so beside a steep edge they take in its tail.", "The rest of the states lies in shells that aren't named, such as most elements' outer s, or in no orbital, as between the atoms. Most metals' empty p shells aren't projected on, so their neighbours' counts and shares take in part of that weight.", "These states are calculated without spin–orbit coupling, which would split Au 5d."], "values": {"filled_shells": {"Zr 4d": {"electrons_per_atom": 3.2, "centre_eV": -1.84, "lower_mark_eV": -6.0, "upper_mark_eV": -0.4}, "Au 5d": {"electrons_per_atom": 9.5, "centre_eV": -5.91, "lower_mark_eV": -7.2, "upper_mark_eV": -4.1}, "Al 3p": {"electrons_per_atom": 2.4, "centre_eV": -3.74, "lower_mark_eV": -7.9, "upper_mark_eV": -0.8}}, "states_at_the_fermi_level_per_eV_per_atom": 0.29, "mean_states_per_eV_per_atom_in_ranges_from_the_fermi_level": {"−1.5 to 0 eV": 0.53, "−0.3 to 0 eV": 0.3, "0 to 0.3 eV": 0.31, "0 to 1.5 eV": 0.35}, "shares_at_the_fermi_level_percent": {"Zr 4d": 52, "Al 3p": 27, "Au 5d": 9, "the rest": 12}, "states_at_the_fermi_level_per_eV_per_atom_of_its_element": {"Zr 4d": 0.68, "Au 5d": 0.076, "Al 3p": 0.18}}, "structure": {"cell": {"a": 5.63, "b": 15.092, "c": 7.451}, "sites": [["Zr", "8f", 0, 0.0941, 0.3962], ["Au", "4a", 0, 0, 0], ["Au", "8e", 0.25, 0.2608, 0.25], ["Al", "8e", 0.25, 0.4325, 0.25], ["Al", "8f", 0, 0.1729, 0.0183]], "relaxed_in": "r²SCAN", "starting_structure": "a calculated one from the Alexandria database"}, "ground_state": {"method": "r²SCAN", "program": "our DFT code", "energy_above_hull_meV_per_atom": 5, "magnetic_order": "none"}, "notes_on_the_results": {"notes": ["Within 1.5 eV of the Fermi level the density of states, per eV and atom and averaged over about 0.1 eV, is highest (0.69) at −0.60 eV. It stays above half of that from −2.38 to −0.28 eV, which reaches beyond those 1.5 eV. Within 1.5 eV of the Fermi level it is lowest (0.21) at +1.05 eV."]}, "run_times": {"this_property": ["Our DFT code, r²SCAN single point with density of states (18 atoms, 245 k-points, 1,521-point k-mesh for the density of states): 54 s on 16 vCPUs (AMD EPYC)."]}}